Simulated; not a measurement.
{"formula": "Bi2SnS4", "space_group": "R-3m", "property": "orbital make-up of the electronic states", "method": {"name": "r²SCAN+rVV10, with Löwdin's projections of the states", "program": "our DFT code", "known_error": "In our tests on 61 crystals, our DFT code and VASP agreed within 0.05 eV on a centre and 1 point on a share nine times in ten, but another choice of orbitals often changes a share by 10 to 60% of itself, and typically moves a centre by 0.1 eV, or by 0.3 for an early metal's d and 0.7 for a metal's p."}, "notes": ["Our DFT code projects the states on free atoms' orbitals, made orthogonal by Löwdin's method, and our own script averages over energy, so counts and shares are approximate.", "A shell's centre is the mean energy of the middle 80% of its filled states, over all its element's atoms, and its marks are the means around their 10% and 90% points. Its count includes its share of the bonds, so a formally empty shell has one too.", "Energies are from the valence-band top, and states are counted down to −17 eV. A shell may have gaps between its marks, so its centre is a mean and needn't be a level. Weight in a distant band can pull a mark far out, and the centre too.", "The shares of the highest filled and the lowest empty state are means over any states that are degenerate with them. Those within 0.3 eV can differ, since a flatter band nearby can outweigh that state.", "The rest of the states lies in shells that aren't named, such as most elements' outer s, or in no orbital, as between the atoms.", "These states are calculated without spin–orbit coupling, which would split Bi 6p and Sn 5p, and could mix or swap the make-up of the band edges.", "The remaining notes are on the crystal's structure and ground state.", "The ground state's two gaps alone don't show whether spin–orbit coupling has inverted the bands.", "Without spin–orbit coupling, the gap in r²SCAN+rVV10 of a compound of Pb, Bi or Po can be far wider than the real one, as it is in PbTe and Bi₂Te₃.", "With spin–orbit coupling a gap in r²SCAN+rVV10 is usually too narrow, unless the bands are inverted, so it needn't be nearer the real one than the gap without."], "caution": "The crystal's structure or ground state is in some doubt; see the notes after the results.", "structure": {"cell": {"a": 4.036, "c": 38.141}, "sites": [["Bi", "6c", 0, 0, 0.4269], ["Sn", "3a", 0, 0, 0], ["S", "6c", 0, 0, 0.1305], ["S", "6c", 0, 0, 0.2891]], "relaxed_in": "r²SCAN+rVV10", "starting_structure": "a calculated one, made by putting other elements into a structure from the Materials Project or the Crystallography Open Database and relaxing it with the learned potential PET-OMat"}, "values": {"filled_shells": {"Bi 6s": {"electrons_per_atom": 2.0, "centre_eV": -10.38, "lower_mark_eV": -14.0, "upper_mark_eV": -3.4}, "Bi 6p": {"electrons_per_atom": 2.2, "centre_eV": null, "lower_mark_eV": null, "upper_mark_eV": -2.0}, "Sn 5s": {"electrons_per_atom": 1.9, "centre_eV": -5.32, "lower_mark_eV": -8.8, "upper_mark_eV": -0.2}, "Sn 5p": {"electrons_per_atom": 1.6, "centre_eV": null, "lower_mark_eV": null, "upper_mark_eV": -1.9}, "S 3p": {"electrons_per_atom": 4.6, "centre_eV": -2.8, "lower_mark_eV": -5.6, "upper_mark_eV": -0.8}}, "shares_within_0.3_eV_of_the_valence_band_top_percent": {"S 3p": 66, "Sn 5s": 20, "Bi 6s": 5, "Bi 6p": 5, "Sn 5p": 1, "the rest": 4}, "shares_within_0.3_eV_of_the_conduction_band_bottom_percent": {"Bi 6p": 47, "Sn 5p": 22, "S 3p": 7, "Bi 6s": 1, "the rest": 24}, "shares_of_the_highest_filled_state_percent": {"S 3p": 70, "Sn 5s": 16, "Bi 6s": 8, "Bi 6p": 2, "the rest": 4}, "shares_of_the_lowest_empty_state_percent": {"Bi 6p": 47, "Sn 5p": 25, "S 3p": 1, "the rest": 27}}, "ground_state": {"method": "r²SCAN+rVV10", "program": "our DFT code", "energy_above_hull_meV_per_atom": 48, "magnetic_order": "none"}, "notes_on_the_results": {"notes": ["Part of Bi 6p lies far down, among the s bands, which pull its lower mark down to −12.4 eV, and can pull its centre too, which comes out at −4.56 eV, so neither is given as a value.", "Part of Sn 5p lies far down, among the s bands, which pull its lower mark down to −13.1 eV, and can pull its centre too, which comes out at −4.83 eV, so neither is given as a value.", "The remaining notes are on the crystal's structure and ground state.", "Another structure of this formula, one built by analogy with a form of PbBi₂S₄, in space group Pnma, lies 27 meV per atom below the crystal."]}, "run_times": {"this_property": ["Our DFT code, r²SCAN+rVV10 single point with density of states (7 atoms, 9×9×9 k-mesh, 16×16×16 k-mesh for the density of states): 21 s on 16 vCPUs (AMD EPYC)."]}}